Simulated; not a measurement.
{"series": "Ions by the loss of NtBu from Ta(NtBu)Hₙ, in the gas", "what_changes": "the number of H ligands, n", "about": "These values are gathered from the members' own records, and the series may have further members that aren't given here. A pair of members is compared in the methods that have both. The methods disagree on it if two put it in opposite orders, each by more than any stated margin, and it's otherwise too close to tell if one is within that margin. Signs are counted likewise. A percentage is null where the mean size is within the margin. Agreement between methods doesn't show that they're right.", "quantities": [{"quantity": "the threshold at 0 K of dissociative attachment, with the electron on what is lost, in eV", "methods_and_checks": ["A threshold is the least energy that an electron has to bring for the parts at rest, with no barrier or resonance calculated, and a negative one means that the step gives out energy. Single points in PySCF, in a triple-zeta basis with diffuse functions (quadruple zeta for CCSD(T)), on ωB97X-D3(BJ) structures, with a shared spin–orbit shift and, unless the value is vertical, zero-point energy. A member may never have been made. Each ion has the lowest form that any start reached. Other isomers weren't searched for, and may lie lower. Thresholds of attachment aren't checked against measurements."], "members": [{"member": "e⁻ + Ta(NtBu) → Ta + NtBu⁻", "note": "ωB97M-V is 0.36 eV from CCSD(T) for this value, so the main value is unsure. One determinant may give only part of the spin–orbit lowering of the free Ta, so thresholds that produce it may be too high.", "ωB97M-V": 5.23, "PBE0-D3(BJ)": 5.48, "r²SCAN-D4": 5.43, "B2GP-PLYP-D3(BJ)": 5.8, "CCSD(T)": 5.59}, {"member": "e⁻ + Ta(NtBu)H → TaH + NtBu⁻", "note": "The methods disagree on the spin of Ta(NtBu)H: the triplet is lower in PBE0-D3(BJ), by up to 0.04 eV. The relaxed Ta(NtBu)H is taken as the singlet in every method. The methods disagree on the spin of TaH: the quintet is lower in PBE0-D3(BJ) and r²SCAN-D4, by up to 0.21 eV. The relaxed TaH is taken as the triplet in every method. Its own record has more doubts.", "ωB97M-V": 5.69, "PBE0-D3(BJ)": 6.03, "r²SCAN-D4": 5.9, "B2GP-PLYP-D3(BJ)": 6.23, "CCSD(T)": 5.96}, {"member": "e⁻ + Ta(NtBu)H2 → TaH2 + NtBu⁻", "note": "The doublet of TaH2 lies too close to its quartet to be sure of its spin.", "ωB97M-V": 6.02, "PBE0-D3(BJ)": 6.03, "r²SCAN-D4": 5.99, "B2GP-PLYP-D3(BJ)": 6.52, "CCSD(T)": 6.27}, {"member": "e⁻ + Ta(NtBu)H3 → TaH3 + NtBu⁻", "ωB97M-V": 6.23, "PBE0-D3(BJ)": 6.27, "r²SCAN-D4": 6.2, "B2GP-PLYP-D3(BJ)": 6.75, "CCSD(T)": 6.5}], "agreement": {"margin": 0.05, "all methods": {"on_each_member's_sign": {"agree": 4, "disagree": 0}, "on_each_pair's_order": {"agree": 5, "disagree": 0, "too_close_to_tell": 1}}, "PBE0-D3(BJ) against ωB97M-V": {"on_each_member's_sign": {"agree": 4, "disagree": 0}, "on_each_pair's_order": {"agree": 5, "disagree": 0, "too_close_to_tell": 1}, "mean_difference": 0.16, "mean_absolute_difference_as_percent_of_the_mean_size": 2.8, "mean_absolute_difference_in_changes_between_members_as_percent_of_their_mean_size": 36.0}, "r²SCAN-D4 against ωB97M-V": {"on_each_member's_sign": {"agree": 4, "disagree": 0}, "on_each_pair's_order": {"agree": 6, "disagree": 0}, "mean_difference": 0.0875, "mean_absolute_difference_as_percent_of_the_mean_size": 2.0, "mean_absolute_difference_in_changes_between_members_as_percent_of_their_mean_size": 28.5}, "B2GP-PLYP-D3(BJ) against ωB97M-V": {"on_each_member's_sign": {"agree": 4, "disagree": 0}, "on_each_pair's_order": {"agree": 6, "disagree": 0}, "mean_difference": 0.532, "mean_absolute_difference_as_percent_of_the_mean_size": 9.2, "mean_absolute_difference_in_changes_between_members_as_percent_of_their_mean_size": 6.9}, "CCSD(T) against ωB97M-V": {"on_each_member's_sign": {"agree": 4, "disagree": 0}, "on_each_pair's_order": {"agree": 6, "disagree": 0}, "mean_difference": 0.287, "mean_absolute_difference_as_percent_of_the_mean_size": 5.0, "mean_absolute_difference_in_changes_between_members_as_percent_of_their_mean_size": 9.9}}}, {"quantity": "the threshold at 0 K of dissociative ionisation, in eV", "methods_and_checks": ["A threshold is the least energy that an electron has to bring for the parts at rest, with no barrier or resonance calculated, and a negative one means that the step gives out energy. Single points in PySCF, in a triple-zeta basis with diffuse functions (quadruple zeta for CCSD(T)), on ωB97X-D3(BJ) structures, with a shared spin–orbit shift and, unless the value is vertical, zero-point energy. A member may never have been made. Each ion has the lowest form that any start reached. Other isomers weren't searched for, and may lie lower. The check that follows covers only the members that are marked as within it. On 16 measured thresholds of dissociative ionisation (of halomethanes, three hydrides and three carbonyls), ωB97M-V is off by a mean of 0.25 eV (2.1%), which passes the limit of 3% that was set beforehand, as do its trends."], "members": [{"member": "e⁻ + Ta(NtBu) → Ta⁺ + NtBu + 2 e⁻", "note": "CCSD(T) is unsure, since its triples move it by 0.77 eV for this value. One determinant may give only part of the spin–orbit lowering of the free Ta⁺, so thresholds that produce it may be too high.", "ωB97M-V": 13.22, "PBE0-D3(BJ)": 13.08, "r²SCAN-D4": 12.97, "B2GP-PLYP-D3(BJ)": 13.65, "CCSD(T)": 13.55}, {"member": "e⁻ + Ta(NtBu)H → TaH⁺ + NtBu + 2 e⁻", "note": "The methods disagree on the spin of Ta(NtBu)H: the triplet is lower in PBE0-D3(BJ), by up to 0.04 eV. The relaxed Ta(NtBu)H is taken as the singlet in every method. CCSD(T) is unsure, since its triples move it by 0.67 eV for this value. Its own record has more doubts.", "ωB97M-V": 13.14, "PBE0-D3(BJ)": 13.17, "r²SCAN-D4": 13.24, "B2GP-PLYP-D3(BJ)": 13.54, "CCSD(T)": 13.44}, {"member": "e⁻ + Ta(NtBu)H2 → TaH2⁺ + NtBu + 2 e⁻", "ωB97M-V": 13.65, "PBE0-D3(BJ)": 13.69, "r²SCAN-D4": 13.76, "B2GP-PLYP-D3(BJ)": 14.06, "CCSD(T)": 13.95}, {"member": "e⁻ + Ta(NtBu)H3 → TaH3⁺ + NtBu + 2 e⁻", "ωB97M-V": 14.25, "PBE0-D3(BJ)": 14.27, "r²SCAN-D4": 14.31, "B2GP-PLYP-D3(BJ)": 14.7, "CCSD(T)": 14.58}], "agreement": {"margin": 0.05, "all methods": {"on_each_member's_sign": {"agree": 4, "disagree": 0}, "on_each_pair's_order": {"agree": 5, "disagree": 1}}, "PBE0-D3(BJ) against ωB97M-V": {"on_each_member's_sign": {"agree": 4, "disagree": 0}, "on_each_pair's_order": {"agree": 5, "disagree": 1}, "mean_difference": -0.0125, "mean_absolute_difference_as_percent_of_the_mean_size": 0.4, "mean_absolute_difference_in_changes_between_members_as_percent_of_their_mean_size": 14.6}, "r²SCAN-D4 against ωB97M-V": {"on_each_member's_sign": {"agree": 4, "disagree": 0}, "on_each_pair's_order": {"agree": 5, "disagree": 1}, "mean_difference": 0.005, "mean_absolute_difference_as_percent_of_the_mean_size": 1.0, "mean_absolute_difference_in_changes_between_members_as_percent_of_their_mean_size": 29.8}, "B2GP-PLYP-D3(BJ) against ωB97M-V": {"on_each_member's_sign": {"agree": 4, "disagree": 0}, "on_each_pair's_order": {"agree": 6, "disagree": 0}, "mean_difference": 0.422, "mean_absolute_difference_as_percent_of_the_mean_size": 3.1, "mean_absolute_difference_in_changes_between_members_as_percent_of_their_mean_size": 4.5}, "CCSD(T) against ωB97M-V": {"on_each_member's_sign": {"agree": 4, "disagree": 0}, "on_each_pair's_order": {"agree": 6, "disagree": 0}, "mean_difference": 0.315, "mean_absolute_difference_as_percent_of_the_mean_size": 2.3, "mean_absolute_difference_in_changes_between_members_as_percent_of_their_mean_size": 3.2}}}, {"quantity": "the threshold at 0 K of dissociative attachment, with the electron on what remains, in eV", "methods_and_checks": ["A threshold is the least energy that an electron has to bring for the parts at rest, with no barrier or resonance calculated, and a negative one means that the step gives out energy. Single points in PySCF, in a triple-zeta basis with diffuse functions (quadruple zeta for CCSD(T)), on ωB97X-D3(BJ) structures, with a shared spin–orbit shift and, unless the value is vertical, zero-point energy. A member may never have been made. Each ion has the lowest form that any start reached. Other isomers weren't searched for, and may lie lower. Thresholds of attachment aren't checked against measurements."], "members": [{"member": "e⁻ + Ta(NtBu) → Ta⁻ + NtBu", "note": "One determinant may give only part of the spin–orbit lowering of the free Ta⁻, so thresholds that produce it may be too high.", "ωB97M-V": 5.73, "PBE0-D3(BJ)": 5.54, "r²SCAN-D4": 5.49, "B2GP-PLYP-D3(BJ)": 6.25, "CCSD(T)": 5.94}, {"member": "e⁻ + Ta(NtBu)H → TaH⁻ + NtBu", "note": "The methods disagree on the spin of Ta(NtBu)H: the triplet is lower in PBE0-D3(BJ), by up to 0.04 eV. The relaxed Ta(NtBu)H is taken as the singlet in every method. In ωB97M-V, Ta(NtBu)H is a mixture of spins (⟨S²⟩ is 0.61, against 0.00 for a pure singlet), and no energy is corrected for that. Its own record has more doubts.", "ωB97M-V": 5.18, "PBE0-D3(BJ)": 5.26, "r²SCAN-D4": 5.33, "B2GP-PLYP-D3(BJ)": 5.73, "CCSD(T)": 5.4}, {"member": "e⁻ + Ta(NtBu)H2 → TaH2⁻ + NtBu", "note": "The methods disagree on the spin of TaH2⁻: the quintet is lower in PBE0-D3(BJ) and r²SCAN-D4, by up to 0.20 eV. The relaxed TaH2⁻ is taken as the triplet in every method. In the reference determinant of B2GP-PLYP-D3(BJ), TaH2⁻ is a mixture of spins (⟨S²⟩ is 2.36, against 2.00 for a pure triplet), which makes B2GP-PLYP-D3(BJ) less sure.", "ωB97M-V": 5.39, "PBE0-D3(BJ)": 5.44, "r²SCAN-D4": 5.51, "B2GP-PLYP-D3(BJ)": 5.94, "CCSD(T)": 5.54}, {"member": "e⁻ + Ta(NtBu)H3 → TaH3⁻ + NtBu", "ωB97M-V": 5.66, "PBE0-D3(BJ)": 5.54, "r²SCAN-D4": 5.52, "B2GP-PLYP-D3(BJ)": 6.23, "CCSD(T)": 5.96}], "agreement": {"margin": 0.05, "all methods": {"on_each_member's_sign": {"agree": 4, "disagree": 0}, "on_each_pair's_order": {"agree": 3, "disagree": 0, "too_close_to_tell": 3}}, "PBE0-D3(BJ) against ωB97M-V": {"on_each_member's_sign": {"agree": 4, "disagree": 0}, "on_each_pair's_order": {"agree": 5, "disagree": 0, "too_close_to_tell": 1}, "mean_difference": -0.045, "mean_absolute_difference_as_percent_of_the_mean_size": 2.0, "mean_absolute_difference_in_changes_between_members_as_percent_of_their_mean_size": 51.0}, "r²SCAN-D4 against ωB97M-V": {"on_each_member's_sign": {"agree": 4, "disagree": 0}, "on_each_pair's_order": {"agree": 3, "disagree": 0, "too_close_to_tell": 3}, "mean_difference": -0.0275, "mean_absolute_difference_as_percent_of_the_mean_size": 3.0, "mean_absolute_difference_in_changes_between_members_as_percent_of_their_mean_size": 74.5}, "B2GP-PLYP-D3(BJ) against ωB97M-V": {"on_each_member's_sign": {"agree": 4, "disagree": 0}, "on_each_pair's_order": {"agree": 5, "disagree": 0, "too_close_to_tell": 1}, "mean_difference": 0.548, "mean_absolute_difference_as_percent_of_the_mean_size": 10.0, "mean_absolute_difference_in_changes_between_members_as_percent_of_their_mean_size": 7.8}, "CCSD(T) against ωB97M-V": {"on_each_member's_sign": {"agree": 4, "disagree": 0}, "on_each_pair's_order": {"agree": 5, "disagree": 0, "too_close_to_tell": 1}, "mean_difference": 0.22, "mean_absolute_difference_as_percent_of_the_mean_size": 4.0, "mean_absolute_difference_in_changes_between_members_as_percent_of_their_mean_size": 24.0}}}]}